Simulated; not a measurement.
{"series": "Knocking Ru, kicked with any ligands of its own, off Ru, along the normal", "what_changes": "the face and its ending, and with them the slab", "about": "These values are gathered from the members' own records, and the series may have further members that aren't given here. A pair of members is compared in the methods that have both. The methods disagree on it if two put it in opposite orders, each by more than any stated margin, and it's otherwise too close to tell if one is within that margin. Signs are counted likewise. A percentage is null where the mean size is within the margin. Agreement between methods doesn't show that they're right.", "quantities": [{"quantity": "the least kick that takes it off, in eV", "methods_and_checks": ["Molecular dynamics in r²SCAN in VASP, on few k-points, with each threshold found to within 3%. Where surfaces are compared, each has one site, chosen for its few bonds to the host, and beside a foreign atom if any is. It needn't be the easiest site. A group's atoms all get the same velocity, and the threshold for a recoil of just one of them could be quite different. A sample was searched again in other functionals. Three thresholds in r²SCAN were checked against electron-beam damage. A threshold's largest part is the energy to free an atom, which was checked by 24 elements' cohesive energies, without zero-point or spin–orbit terms. In r²SCAN those are a mean of 0.36 eV (6%) off, and the differences between elements 0.51 eV (25%), of which 94% have the right sign. The three thresholds meet the marks that were set beforehand, but those differences miss theirs, of 20%, so a comparison between elemental solids is rough."], "members": [{"member": "Ru(0001), with a full layer of H in fcc hollows: Ru from atom 48, with 12 bonds to H and Ru", "note": "It probably has to squeeze past another atom.", "r²SCAN": 8.38}, {"member": "Ru(0001), with a quarter layer of O in hcp hollows (2×2): Ru from atom 48, with 11 bonds to O and Ru", "note": "It probably has to squeeze past another atom.", "r²SCAN": 9.21}, {"member": "bare Ru(0001): Ru from atom 48, with 9 bonds to Ru", "r²SCAN": 8.29, "PBEsol": 9.81, "RPBE": 7.82}, {"member": "bare Ru(10-10): Ru from atom 56, with 8 bonds to Ru", "note": "Its own record lists doubts.", "r²SCAN": 7.97}]}, {"quantity": "the frozen removal energy, in eV", "methods_and_checks": ["In VASP, on few k-points. The energy to take the kicked atoms far away with every atom frozen, theirs and the slab's, as single points on the r²SCAN structure. The slab and the free atoms are each neutral, and each the lowest that a few starting spins led to. The other methods start from r²SCAN's electronic states, and only rVV10 has long-range dispersion. Nothing relaxes, so it's more than a desorption energy. It can't be measured."], "members": [{"member": "Ru(0001), with a full layer of H in fcc hollows: Ru from atom 48, with 12 bonds to H and Ru", "r²SCAN": 8.23, "r²SCAN+rVV10": 8.65, "PBEsol": 9.98, "RPBE": 7.61}, {"member": "Ru(0001), with a quarter layer of O in hcp hollows (2×2): Ru from atom 48, with 11 bonds to O and Ru", "r²SCAN": 8.58, "r²SCAN+rVV10": 9.01, "PBEsol": 10.26, "RPBE": 7.79}, {"member": "bare Ru(0001): Ru from atom 48, with 9 bonds to Ru", "r²SCAN": 8.07, "r²SCAN+rVV10": 8.48, "PBEsol": 9.72, "RPBE": 7.48}, {"member": "bare Ru(10-10): Ru from atom 56, with 8 bonds to Ru", "note": "Its own record lists doubts.", "r²SCAN": 7.68, "r²SCAN+rVV10": 8.08, "PBEsol": 9.28, "RPBE": 7.13}], "agreement": {"margin": 0.1, "all methods": {"on_each_member's_sign": {"agree": 4, "disagree": 0}, "on_each_pair's_order": {"agree": 6, "disagree": 0}}, "r²SCAN+rVV10 against r²SCAN": {"on_each_member's_sign": {"agree": 4, "disagree": 0}, "on_each_pair's_order": {"agree": 6, "disagree": 0}, "mean_difference": 0.415, "mean_absolute_difference_as_percent_of_the_mean_size": 5.1, "mean_absolute_difference_in_changes_between_members_as_percent_of_their_mean_size": 3.5}, "PBEsol against r²SCAN": {"on_each_member's_sign": {"agree": 4, "disagree": 0}, "on_each_pair's_order": {"agree": 6, "disagree": 0}, "mean_difference": 1.67, "mean_absolute_difference_as_percent_of_the_mean_size": 20.5, "mean_absolute_difference_in_changes_between_members_as_percent_of_their_mean_size": 16.8}, "RPBE against r²SCAN": {"on_each_member's_sign": {"agree": 4, "disagree": 0}, "on_each_pair's_order": {"agree": 6, "disagree": 0}, "mean_difference": -0.637, "mean_absolute_difference_as_percent_of_the_mean_size": 7.8, "mean_absolute_difference_in_changes_between_members_as_percent_of_their_mean_size": 26.2}}}]}